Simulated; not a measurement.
{"material": "amorphous Si₆₁B₂₆Zr₁₃ oxide", "family": "silicate glasses and oxynitrides", "design": {"base": "Si", "second": "Zr", "second_percent": 13, "third": "B", "third_percent": 26, "fourth": null, "fourth_percent": 0, "nitrogen": 0}, "nominal_atomic_percent": {"B": 9.06, "O": 65.16, "Si": 21.25, "Zr": 4.53}, "method": "One cell of this glass, which learned potentials quenched from the melt and DFT then relaxed. One cell's values scatter about the glass's. Springs kept the hot anions from pairing. So fast a quench leaves more disorder than a real glass has, and the composition may really crystallise or unmix. VASP then calculated the cells in r²SCAN+rVV10 at one k-point, without spin. A cell counts as relaxed if no force is over 0.15 eV/Å. A learned potential proposes how the ions follow a strain or a field, and directions in which it slides are pinned. That can leave one cell's modulus a fifth too high. The moduli are Voigt's averages, an upper bound. Neighbours are counted within 1.32 times the cation's usual distance to its three nearest anions, and their means are over the cations. The mean bond length averages each kind of bond's median. The formation energy is from the elements' crystals and molecules, whose runs had their own cutoff and k-meshes, with no correction. The electrons' responses are plain r²SCAN's. The spectrum is of independent electrons on a finer mesh, with the empty bands raised by HSE06's shift. Tauc's line is fitted where α is 30,000 to 200,000 per cm, and no gap is given where it ends well below the cells' lowest transitions. The index is at 633 nm, from ε∞ in a finite field, with that spectrum's dispersion.", "check_against_measurements": {"summary": "Against measurements on dense films and bulk glasses of oxides and oxynitrides, this method's mean error, and its root-mean-square error in a change, were: density 1% low and 5% (45 cases); Young's modulus 18% low and 21% (29 cases); index 1% high and 3% (34 cases); dielectric constant κ 3% low and 37% (76 cases); Tauc gap 13% low and 23% (31 cases, and 1 with no value). Over amorphous materials of all sorts, they were 1% high and 2% for 50 bond lengths, and 1% high and 13% for 53 coordination numbers. No formation energy or thermal conductivity was compared.", "properties": {"density": {"bar": "met", "least_change_taken_as_resolved": "12%"}, "Young's modulus": {"bar": "missed, with an error in a change of 21% (23% among films), against a bar of 11% and 64% for predicting no change", "least_change_taken_as_resolved": "26%"}, "refractive index": {"bar": "missed, with an error in a change of 4.1% among films, against a bar of 3.5% and 19% for predicting no change", "least_change_taken_as_resolved": "7%"}, "dielectric constant κ": {"bar": "missed, with an error in a change of 37% (45% among films), against a bar of 15% and 90% for predicting no change", "least_change_taken_as_resolved": "57%"}, "Tauc gap": {"bar": "missed, with an error in a change of 23%, against a bar of 9% and 39% for predicting no change", "least_change_taken_as_resolved": "26%"}, "mean bond length": {"bar": "missed, with an error in a change of 2.7% among films, against a bar of 2% and 22% for predicting no change", "least_change_taken_as_resolved": "4%"}, "mean coordination number": {"bar": "missed, with an error in a change of 13% (15% among films), against a bar of 10% and 69% for predicting no change", "least_change_taken_as_resolved": "17%"}}}, "atoms_in_the_cell": {"B": 10, "O": 67, "Si": 22, "Zr": 4}, "density_g_per_cm3": 2.357, "youngs_modulus_gpa": 52.854, "mean_coordination": 3.806, "mean_bond_length_angstrom": 1.618, "formation_energy_ev_per_atom": -2.906, "static_dielectric_constant": 4.166, "refractive_index": 1.512, "tauc_gap_ev": 6.317, "bulk_modulus_gpa": 42.252, "shear_modulus_gpa": 20.462, "electronic_dielectric_constant": 2.257, "hse06_gap_between_levels_at_gamma_ev": 6.703, "failures": [], "structure_from_the_learned_potential": {"cubic_cell_side_angstrom": 11.495, "positions_angstrom": {"B": [[7.488, 1.457, 10.313], [5.839, 4.968, 11.391], [0.434, 6.145, 3.17], [2.878, 0.6, 7.346], [1.596, 4.887, 8.25], [8.349, 5.573, 8.455], [5.966, 7.576, 11.386], [8.384, 3.047, 8.64], [5.781, 10.85, 3.573], [0.193, 6.765, 7.672]], "O": [[6.832, 0.419, 9.772], [0.286, 7.513, 3.151], [7.609, 9.21, 8.227], [4.624, 10.609, 9.444], [1.518, 7.344, 11.192], [1.696, 3.55, 8.089], [9.524, 10.268, 3.506], [3.078, 8.021, 9.129], [3.914, 2.018, 3.885], [7.161, 2.648, 2.437], [2.601, 0.606, 2.072], [2.616, 10.779, 7.185], [0.538, 9.464, 5.087], [2.756, 11.229, 4.545], [7.085, 9.102, 5.7], [2.166, 5.507, 9.328], [6.264, 6.755, 4.796], [4.562, 1.408, 10.673], [8.271, 2.628, 7.374], [8.846, 7.166, 5.053], [9.746, 1.047, 5.767], [7.589, 8.432, 3.208], [4.297, 6.102, 3.05], [6.911, 4.563, 0.644], [2.555, 2.937, 10.546], [3.842, 5.633, 5.305], [8.287, 6.722, 9.178], [9.179, 8.955, 10.317], [7.053, 1.966, 11.488], [2.428, 1.14, 8.548], [7.512, 0.067, 6.766], [8.5, 4.365, 3.765], [7.454, 2.175, 5.02], [1.632, 5.585, 3.547], [10.648, 2.877, 3.688], [5.35, 0.013, 4.7], [0.462, 0.578, 3.65], [10.866, 5.363, 2.837], [2.583, 7.856, 4.334], [6.637, 8.302, 10.446], [5.648, 6.275, 11.127], [5.533, 8.193, 1.021], [8.346, 9.846, 1.152], [5.579, 10.814, 0.414], [8.575, 2.074, 9.654], [1.491, 9.747, 2.728], [1.653, 2.85, 2.878], [9.213, 3.182, 0.687], [0.574, 7.515, 8.734], [3.31, 9.496, 0.807], [11.386, 1.652, 1.353], [8.303, 4.34, 9.093], [10.926, 9.51, 0.738], [9.469, 9.868, 6.472], [10.625, 7.144, 6.925], [5.947, 4.202, 4.238], [3.877, 2.832, 1.336], [0.214, 2.144, 9.781], [8.503, 5.574, 7.104], [7.082, 11.003, 3.215], [4.915, 10.085, 2.834], [3.641, 1.303, 6.44], [0.82, 5.581, 7.357], [1.46, 10.255, 10.327], [10.395, 5.017, 5.355], [4.964, 4.063, 10.832], [9.635, 0.005, 11.073]], "Si": [[7.263, 3.315, 3.901], [5.398, 0.043, 10.485], [7.635, 3.145, 0.966], [9.546, 9.946, 0.059], [3.952, 0.768, 4.938], [7.948, 8.292, 9.512], [0.238, 2.056, 2.849], [10.104, 4.388, 3.891], [4.833, 9.64, 1.255], [7.428, 7.861, 4.707], [1.208, 8.608, 3.936], [8.255, 1.437, 6.235], [8.154, 9.88, 2.737], [9.597, 6.216, 6.1], [4.018, 2.814, 11.207], [1.858, 11.255, 3.232], [3.063, 2.14, 2.512], [1.712, 2.43, 9.261], [7.898, 9.965, 6.83], [5.219, 5.623, 4.355], [2.997, 6.308, 4.053], [1.879, 7.075, 9.65]], "Zr": [[1.362, 9.172, 0.442], [10.343, 1.817, 11.187], [10.484, 10.783, 5.092], [2.854, 9.975, 8.995]]}}, "structure_relaxed_by_dft": {"cubic_cell_side_angstrom": 11.507, "positions_angstrom": {"B": [[7.514, 1.443, 10.328], [5.849, 4.964, 11.406], [0.428, 6.15, 3.166], [2.885, 0.594, 7.356], [1.597, 4.894, 8.264], [8.371, 5.587, 8.464], [5.966, 7.581, 11.401], [8.387, 3.051, 8.647], [5.786, 10.864, 3.584], [0.214, 6.788, 7.67]], "O": [[6.846, 0.41, 9.787], [0.276, 7.523, 3.159], [7.608, 9.228, 8.236], [4.625, 10.614, 9.468], [1.504, 7.36, 11.225], [1.702, 3.554, 8.099], [9.54, 10.295, 3.516], [3.096, 8.012, 9.167], [3.913, 2.017, 3.88], [7.166, 2.646, 2.445], [2.6, 0.603, 2.069], [2.626, 10.777, 7.197], [0.535, 9.472, 5.094], [2.76, 11.244, 4.544], [7.085, 9.108, 5.704], [2.137, 5.509, 9.364], [6.267, 6.77, 4.779], [4.585, 1.408, 10.691], [8.259, 2.624, 7.386], [8.85, 7.176, 5.06], [9.748, 1.055, 5.776], [7.61, 8.452, 3.209], [4.294, 6.103, 3.042], [6.922, 4.548, 0.642], [2.568, 2.927, 10.551], [3.848, 5.655, 5.308], [8.291, 6.74, 9.178], [9.171, 8.97, 10.334], [7.097, 1.941, 0.009], [2.431, 1.136, 8.556], [7.51, 0.067, 6.769], [8.506, 4.365, 3.775], [7.448, 2.177, 5.029], [1.629, 5.593, 3.548], [10.654, 2.88, 3.679], [5.352, 0.013, 4.715], [0.464, 0.579, 3.656], [10.872, 5.367, 2.823], [2.582, 7.867, 4.327], [6.628, 8.303, 10.448], [5.654, 6.275, 11.168], [5.545, 8.206, 1.03], [8.355, 9.885, 1.156], [5.596, 10.822, 0.424], [8.588, 2.081, 9.664], [1.49, 9.758, 2.733], [1.646, 2.85, 2.859], [9.237, 3.188, 0.712], [0.59, 7.532, 8.743], [3.319, 9.512, 0.805], [11.389, 1.619, 1.352], [8.314, 4.347, 9.099], [10.932, 9.539, 0.738], [9.47, 9.875, 6.467], [10.66, 7.166, 6.914], [5.948, 4.21, 4.239], [3.886, 2.831, 1.334], [0.221, 2.151, 9.793], [8.555, 5.581, 7.115], [7.089, 11.015, 3.229], [4.921, 10.094, 2.842], [3.639, 1.303, 6.445], [0.844, 5.6, 7.355], [1.459, 10.258, 10.339], [10.42, 5.038, 5.338], [4.977, 4.058, 10.839], [9.628, 0.016, 11.07]], "Si": [[7.264, 3.318, 3.908], [5.409, 0.037, 10.505], [7.653, 3.138, 0.976], [9.547, 9.969, 0.056], [3.956, 0.774, 4.941], [7.944, 8.305, 9.521], [0.232, 2.05, 2.847], [10.112, 4.394, 3.881], [4.841, 9.65, 1.265], [7.435, 7.872, 4.704], [1.201, 8.618, 3.939], [8.251, 1.44, 6.242], [8.17, 9.904, 2.744], [9.625, 6.234, 6.095], [4.031, 2.813, 11.216], [1.858, 11.267, 3.235], [3.063, 2.14, 2.506], [1.723, 2.427, 9.266], [7.898, 9.974, 6.834], [5.221, 5.633, 4.349], [2.996, 6.313, 4.051], [1.881, 7.083, 9.683]], "Zr": [[1.362, 9.192, 0.459], [10.354, 1.827, 11.198], [10.5, 10.81, 5.111], [2.861, 9.966, 9.009]]}}, "run_times": ["melt and quench on the learned potential PET-MAD-S 1.6 (with VASP's single points, to correct its pressure), 6 runs (98 to 103 atoms): 5,647 to 9,747 s each on 4 vCPUs (AMD EPYC).", "r²SCAN+rVV10 relaxation in VASP, 6 runs (98 to 103 atoms): 274 to 581 s each on 16 vCPUs (AMD EPYC, Intel Xeon).", "r²SCAN response to a field in VASP, 4 runs (98 to 103 atoms): 1,248 to 1,847 s each on 16 vCPUs (AMD EPYC, Intel Xeon).", "r²SCAN response to a field in VASP (again, by damped steps, as the Born charges had missed their sum rule) (103 atoms): 1,932 s on 16 vCPUs (AMD EPYC).", "r²SCAN+rVV10 force constants in VASP, 4 runs (98 to 103 atoms): 442 to 914 s each on 16 vCPUs (AMD EPYC, Intel Xeon).", "r²SCAN+rVV10 elastic constants in VASP, 6 runs (98 to 103 atoms): 762 to 1,129 s each on 16 vCPUs (AMD EPYC, Intel Xeon).", "HSE06 levels in VASP, 4 runs (98 to 103 atoms): 170 to 363 s each on 16 vCPUs (AMD EPYC, Intel Xeon).", "r²SCAN optical spectrum in VASP, 4 runs (98 to 103 atoms): 563 to 616 s each on 16 vCPUs (AMD EPYC, Intel Xeon)."]}